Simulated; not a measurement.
{"formula": "Pd3Bi2S2", "space_group": "I2_13", "property": "surface energy and work function", "of": {"face": "(1 1 0)", "terminations": ["half a plane of Pd, with S at 1.16 Å beneath it as cut", "half a plane of Pd, with S at 1.16 Å beneath it as cut"]}, "method": {"name": "r²SCAN on a slab", "program": "dft", "known_error": "In our r²SCAN tests, work functions were 0.2 eV too low on average and up to 0.7 (37 faces of 16 crystals), and five elements' mean surface energies within 21% of measurement; compounds' are untested."}, "notes": ["The surface stress is rough: in our test on one face of a metal, it went from 0.8 to 1.9 N/m with the mesh and the thickness.", "The cut leaves half of one plane on each side, and a face that ends in a whole plane can have very different values.", "The cut breaks 8.0 Pd–Bi (2.79 to 3.10 Å) and 2.0 Pd–S (2.34 Å) bonds per nm², besides 4.0 Bi–S (3.31 Å) contacts, for the two new faces together.", "The slab's two sides end in the same planes, but their atoms may lie differently, so its energy and stress are their means, and any pair of numbers has one for each.", "The slab is bare and stoichiometric. A learned potential (PET-OMat) chose its cut and starting positions, from which r²SCAN relaxed it, with its middle held. A reconstruction may have been missed, and no other thickness was tried.", "The values leave out spin–orbit coupling."], "caution": "Some of these results are doubtful; see the notes after them.", "values": {"mean_surface_energy_J_per_m2": 0.59, "work_function_eV": [4.65, 4.57], "mean_tensile_surface_stress_averaged_over_directions_N_per_m": 0.5, "outer_atoms_move_out_from_slab_middle_A": [{"Pd": -0.6}, {"Pd": -0.46}]}, "structure": {"cell": {"a": 8.389}, "sites": [["Pd", "12b", 0.2814, 0, 0.25], ["Bi", "8a", 0.005, 0.005, 0.005], ["S", "8a", 0.2774, 0.2774, 0.2774]], "relaxed_in": "r²SCAN", "starting_structure": "a calculated one from the Materials Project", "slab": {"atoms": 56, "thickness_A": 11.9, "surface_cell": {"a": 7.27, "b": 13.91, "gamma": 100.0}}}, "ground_state": {"method": "r²SCAN", "program": "dft", "energy_above_hull_meV_per_atom": 0, "magnetic_order": "none"}, "notes_on_the_results": {"notes": ["Relaxing moves Pd atoms by up to 1.0 Å, so the values are of a face that has rearranged, and may no longer end as it was cut.", "Another cut of this face gives 0.59 J/m², as the mean of its two sides."]}, "run_times": {"this_property": ["The learned potential PET-OMat, first guess at the structure, which DFT may not use (14 atoms): 9 s on 4 vCPUs (Intel Xeon).", "The learned potential PET-OMat, screening and relaxations of candidate slabs, 3 runs (at most 112 atoms): from 1.7 min (1 face) to 2.9 min (8 faces) on 16 vCPUs, summing to 6.4 min.", "r²SCAN relaxation in a fixed cell, 5 runs (cell with vacuum): from 50 s (28 atoms, 25 k-points, 7 steps) to 3.1 min (56 atoms, 15 k-points, 7 steps) on 16 vCPUs (AMD EPYC), summing to 9.4 min.", "r²SCAN single point, 6 runs: from 50 s (28 atoms, 64 k-points, cell with vacuum) to 6.2 min (56 atoms, 32 k-points, cell with vacuum) on 16 vCPUs, summing to 19 min.", "r²SCAN single point (14 atoms, 704 k-points): 9.4 min on 4 vCPUs (Intel Xeon Platinum 8259CL).", "r²SCAN single point, 2 runs: 6 s (14 atoms, 784 k-points) and 10 s (28 atoms, 352 k-points) on one H100 GPU.", "Together these used 9.9 vCPU-hours and 16 s of an H100.", "These runs were for 5 cuts of its faces together."]}}